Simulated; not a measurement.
{"formula": "Zr5O2N5", "space_group": "Cm", "property": "plasma frequency and Fermi velocity", "method": {"name": "r²SCAN", "program": "The DFT code and BoltzTraP2 26.3.1", "known_error": "In our tests on 28 metals, its plasma frequencies missed the measured ones by 13% in the median and were mostly too high, most of all in the magnets Fe and FeSn, at 1.7 and 2.6 times the measured."}, "notes": ["BoltzTraP2 interpolated the bands from 613 irreducible k-points. The sums over the Fermi surface are at 300 K, without spin–orbit coupling. The plasma frequency is Drude's, unscreened. All electrons are taken to have one mean free path λ, which isn't calculated. Correlations that make electrons heavier are left out."], "caution": "The crystal's structure or ground state is in some doubt; see the notes after the results.", "values": {"plasma_frequency_eV": 2.63, "rms_fermi_velocity_1e5_m_per_s": 6.04, "resistivity_times_mean_free_path_1e-16_ohm_m2": 43.8, "lowest_plasma_frequency_eV": 1.24, "highest_plasma_frequency_eV": 4.09, "resistivity_times_mean_free_path_along_best_axis_1e-16_ohm_m2": 18.6, "resistivity_times_mean_free_path_along_worst_axis_1e-16_ohm_m2": 171}, "structure": {"cell": {"a": 10.487, "b": 3.098, "c": 18.397, "beta": 105.9}, "sites": [["Zr", "2a", 0, 0, 0], ["Zr", "2a", 0.0016, 0, 0.5051], ["Zr", "2a", 0.1839, 0, 0.3896], ["Zr", "2a", 0.1929, 0, 0.8907], ["Zr", "2a", 0.2908, 0, 0.1031], ["Zr", "2a", 0.3009, 0, 0.601], ["Zr", "2a", 0.4065, 0, 0.3099], ["Zr", "2a", 0.4172, 0, 0.8124], ["Zr", "2a", 0.5989, 0, 0.6952], ["Zr", "2a", 0.6076, 0, 0.2023], ["O", "2a", 0.2577, 0, 0.7082], ["O", "2a", 0.3457, 0, 0.4954], ["O", "2a", 0.3485, 0, 0.9968], ["O", "2a", 0.9543, 0, 0.1258], ["N", "2a", 0.0359, 0, 0.2778], ["N", "2a", 0.0423, 0, 0.7785], ["N", "2a", 0.2522, 0, 0.2068], ["N", "2a", 0.5679, 0, 0.9239], ["N", "2a", 0.564, 0, 0.4263], ["N", "2a", 0.6401, 0, 0.0723], ["N", "2a", 0.6436, 0, 0.5753], ["N", "2a", 0.7985, 0, 0.3521], ["N", "2a", 0.8111, 0, 0.8558], ["N", "2a", 0.9571, 0, 0.6283]], "relaxed_in": "r²SCAN", "starting_structure": "a calculated one from the Materials Project"}, "ground_state": {"method": "r²SCAN", "program": "dft", "energy_above_hull_meV_per_atom": 64, "magnetic_order": "none"}, "notes_on_the_results": {"notes": ["The plasma frequency is 4.09 eV along b, 1.60 at 18° from [10−1] and 1.24 at 13° from [101], with a root mean square of 2.63. On their own k-mesh, these sums have 0.087 states per eV and atom at the Fermi level.", "The resistivity times λ is 18.6 × 10⁻¹⁶ Ω m² along b, 111 at 17° from [10−1] and 171 at 15° from [101], with a harmonic mean of 43.8.", "The remaining notes are on the crystal's structure and ground state.", "Another structure of this formula, one from the Materials Project in space group C2/m, lies 7 meV per atom below the crystal."]}, "run_times": {"this_property": ["r²SCAN single point with band energies, 5 runs (24 atoms, 216 k-points): from 35 s (bands at 88 k-points) to 1.7 min (bands at 613 k-points) on 16 vCPUs (AMD EPYC), summing to 5.7 min.", "BoltzTraP2, band interpolation and Boltzmann transport, 3 runs (24 atoms, 4 bands): from 2 s (88 irreducible k-points) to 3 s (613 irreducible k-points) on 4 vCPUs (Intel Xeon), summing to 7 s.", "Together these used 91 vCPU-minutes."]}}